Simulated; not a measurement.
{"formula": "NaNdFeWO6", "space_group": "P2_1", "property": "altermagnetism and spin splitting", "method": {"name": "r²SCAN+U (U = 2.5 eV on Fe and 3 eV on W)", "program": "our DFT code", "known_error": "Its classing of a given order agreed with a second analysis for all 137 antiferromagnets in our tests, so it is as sure as the calculated order and structure."}, "notes": ["These values belong to the calculated collinear order, which may well not be the real one, and another order would have others.", "In the calculated order, spins are opposed in half of the Fe–Fe pairs at 5.50 Å and in all at 5.52 Å. The real crystal's pattern can be another.", "The class leaves out the moments of the 4f electrons that are held in the core, and so holds only while those have no order of their own.", "The values leave out spin–orbit coupling.", "The remaining notes are on the crystal's structure and ground state.", "Nd is calculated as trivalent, with its 4f electrons held in the core, so their moment and levels are left out. Its PAW file is pslibrary's, regenerated with an added f projector that was set by agreement with VASP.", "The ground state's band edges weren't searched for again with spin–orbit coupling, so its gap with that may be too wide. VASP's runs for spin–orbit coupling didn't start from the ground state's filling of the orbitals, and with a U they may have ended in others.", "In our tests on oxides, the gap in r²SCAN with a U missed measured ones by 0.5 eV on average, and was about as often too wide as too narrow.", "With spin–orbit coupling a gap in r²SCAN+U is usually too narrow, so it needn't be nearer the real one than the gap without.", "The ground state's values with spin–orbit coupling are our DFT code's without it, plus the changes that VASP finds in r²SCAN+U, since our DFT code can't add it with our PAW files that hold 4f electrons in the core.", "r²SCAN+U can choose the wrong magnetic order, or give one to a crystal that really has none."], "caution": "The crystal's structure or ground state is in some doubt; see the notes after the results.", "values": {"is_altermagnet_without_4f_moments": false, "largest_spin_moment_within_a_sphere_without_4f_moments_μB": 3.42, "best_other_order_less_best_altermagnet_meV_per_magnetic_atom": -2.2}, "structure": {"cell": {"a": 5.519, "b": 5.634, "c": 7.791, "beta": 89.96}, "sites": [["Na", "2a", 0.2443, 0, 0.5005], ["Nd", "2a", 0.2613, 0.0851, 0.0003], ["Fe", "2a", 0.2495, 0.5385, 0.254], ["W", "2a", 0.2453, 0.5333, 0.7325], ["O", "2a", 0.0355, 0.215, 0.2804], ["O", "2a", 0.0741, 0.2455, 0.7169], ["O", "2a", 0.1616, 0.5104, 0.9974], ["O", "2a", 0.3342, 0.56, 0.5079], ["O", "2a", 0.4448, 0.8009, 0.8063], ["O", "2a", 0.4781, 0.8355, 0.1939]], "relaxed_in": "r²SCAN+U (U = 2.5 eV on Fe and 3 eV on W)", "starting_structure": "a calculated one from the Materials Project"}, "ground_state": {"method": "r²SCAN+U", "program": "our DFT code", "energy_above_hull_meV_per_atom": 0, "magnetic_order_without_4f_moments": "antiferromagnetic"}, "notes_on_the_results": {"notes": ["It isn't an altermagnet, since a translation takes one spin's atoms to the other's, which makes the two spins' bands the same at every k-point. Of the orders that were searched, the best altermagnet lies 2.2 meV per Fe higher. That compares the best order of each sort on the structure and k-points of the search's rougher runs, and so leaves out what each gains by relaxing.", "The remaining notes are on the crystal's structure and ground state.", "The lowest calculated mixture of competing phases rests on the fitted energy of Fe, with which that metal's compounds are usually off by 0.1 eV for each of its atoms, and seldom by over 0.3. Alloys and other metal-rich compounds of Fe are left out in r²SCAN+U, and one of them might lower the mixture."]}}